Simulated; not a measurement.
{"formula": "MgScO(BO3)", "space_group": "Pnma", "property": "band gap under pressure", "method": {"name": "r²SCAN, from cells of slightly less and more volume with the shape and atoms relaxed, at 0 K", "program": "dft", "known_error": "In our tests of r²SCAN on nine mostly stiff crystals without moments, the gap's dE/d ln V was on average 1.0 eV from the measured one and its dE/dP 7 meV per GPa, though a soft crystal's error per GPa can be many times that."}, "notes": ["The remaining notes are on the crystal's structure and ground state.", "The gap in r²SCAN is typically 20 to 30% too narrow, by our tests."], "caution": "The crystal's structure or ground state is in some doubt; see the notes after the results.", "values": {"gap_slope_with_pressure_meV_per_GPa": 10.6, "gap_slope_with_log_volume_eV": -1.52, "least_direct_gap_slope_with_log_volume_eV": -1.61, "hydrostatic_bulk_modulus_GPa": 144}, "structure": {"cell": {"a": 9.483, "b": 3.23, "c": 9.336}, "sites": [["Mg", "4c", 0.0961, 0.25, 0.1889], ["Sc", "4c", 0.112, 0.25, 0.5887], ["B", "4c", 0.1785, 0.25, 0.8759], ["O", "4c", 0.0139, 0.25, 0.3878], ["O", "4c", 0.0367, 0.25, 0.8502], ["O", "4c", 0.234, 0.25, 0.0129], ["O", "4c", 0.2655, 0.25, 0.756]], "relaxed_in": "r²SCAN", "starting_structure": "a calculated one from the Open Quantum Materials Database"}, "ground_state": {"method": "r²SCAN", "program": "dft", "energy_above_hull_meV_per_atom": 0, "band_gap_eV": 5.1, "magnetic_order": "none"}, "notes_on_the_results": {"notes": ["With 2% less and more volume (steps of 0.02 in ln V), and the shape and atoms relaxed, the pressure changes by +3.00 and −2.75 GPa, which is a bulk modulus of 144 GPa. Each 1% of volume changes a by 0.29%, b by 0.46% and c by 0.25%.", "The r²SCAN gap changes by +31 meV when squeezed and by −30 meV when stretched, so dE/d ln V is −1.52 eV and dE/dP is 10.6 meV per GPa.", "The least direct gap changes by +33 meV when squeezed and by −31 meV when stretched, so its dE/d ln V is −1.61 eV and its dE/dP is 11.2 meV per GPa.", "The remaining notes are on the crystal's structure and ground state.", "Learned potentials relaxed some other structures of this formula and put them higher, and DFT didn't calculate them, so one may still be lower."]}, "run_times": {"this_property": ["r²SCAN relaxation in a fixed cell, 6 runs (28 atoms, 144 k-points): from 15 s (3 steps) to 31 s (6 steps) on 16 vCPUs (AMD EPYC), summing to 2.2 min.", "r²SCAN single point with band energies, 3 runs (28 atoms, 32 k-points): from 10 s (bands at 56 k-points) to 15 s (bands at 78 k-points) on 16 vCPUs (AMD EPYC), summing to 40 s.", "Together these used 45 vCPU-minutes."]}}